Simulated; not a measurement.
{"formula": "MoTe2", "space_group": "P-6m2", "property": "spin–orbit splittings at the band edges", "method": {"name": "r²SCAN with spin–orbit coupling", "program": "dft", "known_error": "In our tests on 11 semiconductors with no atom heavier than tellurium, r²SCAN's split-off energies were typically 5% under the measured ones (in Carrier and Wei, arXiv:cond-mat/0403409), while its gaps are usually too narrow, and its spin splittings have had only one test against measurement (Sakano et al., arXiv:1205.3005)."}, "notes": ["The bands, and so the gap, were made self-consistent with spin–orbit coupling, with no atom moved.", "Coordinates of k are in the reciprocal axes of the conventional cell.", "The remaining notes are on the crystal's structure and ground state.", "Without spin–orbit coupling, a narrow gap in r²SCAN+rVV10 of a compound of Sb, Te, Hg or Tl can be too wide as well as too narrow.", "With spin–orbit coupling a gap in r²SCAN+rVV10 is usually too narrow, so it needn't be nearer the real one than the gap without."], "structure": {"cell": {"a": 3.537, "c": 7.83}, "sites": [["Mo", "1a", 0, 0, 0], ["Te", "2h", "1/3", "2/3", 0.2294]], "relaxed_in": "r²SCAN+rVV10", "starting_structure": "a calculated one from the Alexandria database"}, "values": {"r²SCAN_gap_without_the_coupling_eV": 1.11, "r²SCAN_gap_with_the_coupling_eV": 1.0, "valence_top_at": "H", "conduction_bottom_at": "near k = (0.19, 0.18, 0)", "valence_spin_splitting_meV": 230, "conduction_spin_splitting_meV": 15}, "measured": ["Measured on MoTe2 (P63/mmc): band gap 1.0 eV (indirect, bulk).", "Measured on MoTe2 (2H, P63/mmc): band gap 0.86 eV (300 K, near-infrared transmission in diamond anvil cell).", "Measured on MoTe2 (2H): band gap 1.0 eV (approximate value)."], "ground_state": {"method": "r²SCAN+rVV10", "program": "dft", "energy_above_hull_meV_per_atom": 34, "magnetic_order": "none"}, "notes_on_the_results": {"notes": ["Without the coupling, neither edge is a threefold level that lies clear of the other bands, so no split-off energy is given.", "Spins at the valence edge: the band's two branches lie 230 meV apart, with their spins along [0 0 1]. The edge is a valley away from the k-points at which time reversal makes them meet, so it has no linear coefficient.", "Spins at the conduction edge: the band's two branches lie 15 meV apart, with their spins along [0 0 1]. The edge is a valley away from the k-points at which time reversal makes them meet, so it has no linear coefficient.", "The remaining notes are on the crystal's structure and ground state.", "The crystal lies 34 meV per atom above another structure of this formula, a measured one (COD 9009147) in space group P6_3/mmc."]}, "run_times": {"this_property": ["r²SCAN single point, 2 runs (3 atoms): 5 s (147 k-points) and 6 s (605 k-points) on 4 vCPUs (AMD EPYC).", "r²SCAN single point with band energies, 3 runs (3 atoms, 147 k-points): from 5 s (bands at 14 k-points) to 7 s (bands at 78 k-points) on 4 vCPUs (AMD EPYC), summing to 18 s.", "r²SCAN+SOC single point with band energies (3 atoms, 147 k-points, with a search for the band edges over many further k-points): 21 s on 4 vCPUs (Intel Xeon).", "Together these used 3.3 vCPU-minutes."]}}